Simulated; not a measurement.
{"formula": "Ba5PtSe4", "space_group": "I4/mmm", "property": "effective masses", "method": {"name": "r²SCAN+rVV10 without spin–orbit coupling or phonons, as the bare bands' conductivity masses, averaged over each edge's carriers at 300 K", "program": "The DFT code and BoltzTraP2 26.3.1", "known_error": "In our tests against HSE06 with spin–orbit coupling, r²SCAN's mean masses were 8% off for the electrons of 12 semiconductors and 13% off for the holes of nine, which were mostly too light."}, "notes": ["A carrier's mass is the harmonic mean over directions.", "The distance to the next band is the least at one k-point, among the states within 0.1 eV of the edge.", "Spin–orbit coupling on its heavy atoms can change the masses markedly.", "Spin–orbit coupling splits a degenerate valence top, and can make the holes' density-of-states mass lighter.", "Values are capped at 50 mₑ. A heavier mass is only rough, and the interpolation's noise can make it far too light.", "Coordinates of k are in the reciprocal axes of the conventional cell.", "The remaining notes are on the crystal's structure and ground state.", "The gap in r²SCAN+rVV10 is typically 20 to 30% too narrow, by our tests.", "With spin–orbit coupling a gap in r²SCAN+rVV10 is usually too narrow, so it needn't be nearer the real one than the gap without."], "caution": "Some of these results are doubtful; see the notes after them.", "values": {"electron_mass_mₑ": 0.35, "electron_masses_by_direction_mₑ": {"in the ab plane": 0.23, "along c": "over 50"}, "electron_density_of_states_mass_mₑ": 1.2, "effective_density_of_conduction_states_at_300_K_per_cm3": 3.2e+19, "conduction_bottom_at": "zone-boundary point k = (0.5, 0, 0.5)", "distance_to_the_next_conduction_band_eV": 0.96, "hole_mass_mₑ": 0.79, "hole_masses_by_direction_mₑ": {"in the ab plane": 0.53, "along c": 38}, "hole_density_of_states_mass_mₑ": 2.4, "effective_density_of_valence_states_at_300_K_per_cm3": 9e+19, "valence_top_at": "zone-boundary point k = (0, 0, 1)", "distance_to_the_next_valence_band_eV": 0.0}, "structure": {"cell": {"a": 4.64, "c": 32.767}, "sites": [["Ba", "2a", 0, 0, 0], ["Ba", "4e", 0, 0, 0.1997], ["Ba", "4e", 0, 0, 0.4022], ["Pt", "2b", 0, 0, 0.5], ["Se", "4e", 0, 0, 0.0994], ["Se", "4e", 0, 0, 0.3009]], "relaxed_in": "r²SCAN+rVV10", "starting_structure": "a calculated one from the Alexandria database"}, "ground_state": {"method": "r²SCAN+rVV10", "program": "dft", "energy_above_hull_meV_per_atom": 42, "magnetic_order": "none"}, "notes_on_the_results": {"notes": ["Electrons, whose edge lies at the zone-boundary point k = (0.5, 0, 0.5): 0.23 mₑ in the ab plane and 6800 along c, with a harmonic mean of 0.35. Their density-of-states mass, with all bands and valleys, is 1.19 mₑ. At the edge's own wavevector, the next band lies 1.05 eV higher. Among the states within 0.1 eV of the edge, that vertical distance falls to about 0.96 eV.", "Two bands meet at the valence top.", "HSE06 puts the valence top at zone-boundary point k = (0.5, 0, 0.5), so the holes' masses may differ from these."]}, "run_times": {"this_property": ["r²SCAN+rVV10 single point with band energies, 2 runs (10 atoms, 25 k-points): 11 s (bands at 1 k-point) and 19 s (bands at 30 k-points) on 4 vCPUs (AMD EPYC).", "r²SCAN+rVV10 single point with band energies, 5 runs (10 atoms, 25 k-points): from 15 s (bands at 186 k-points) to 30 s (bands at 320 k-points) on 16 vCPUs (AMD EPYC), summing to 1.8 min.", "BoltzTraP2, band interpolation and Boltzmann transport (10 atoms, 11 bands, 554 irreducible k-points): 30 s on 4 vCPUs (AMD EPYC).", "Together these used 33 vCPU-minutes."]}}